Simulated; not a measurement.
{"formula": "PtO2", "space_group": "Pa-3", "property": "band gap under pressure", "method": {"name": "r²SCAN, from cells of slightly less and more volume with the shape and atoms relaxed, at 0 K", "program": "dft", "known_error": "In our tests of r²SCAN on nine mostly stiff crystals without moments, the gap's dE/d ln V was on average 1.0 eV from the measured one and its dE/dP 7 meV per GPa, though a soft crystal's error per GPa can be many times that."}, "notes": ["The remaining notes are on the crystal's structure and ground state.", "A real form can lie above another if it is made at high pressure or temperature. DFT can also misrank two forms, as r²SCAN puts rutile above anatase, and hcp Co above bcc."], "caution": "Some of these results are doubtful; see the notes after them.", "structure": {"cell": {"a": 4.919}, "sites": [["Pt", "4a", 0, 0, 0], ["O", "8c", 0.3443, 0.3443, 0.3443]], "relaxed_in": "r²SCAN", "starting_structure": "a calculated one from the Materials Project"}, "values": {"gap_slope_with_pressure_meV_per_GPa": null, "gap_slope_with_log_volume_eV": null, "least_direct_gap_slope_with_log_volume_eV": null, "hydrostatic_bulk_modulus_GPa": 289}, "measured": ["Measured: bulk modulus 314 GPa."], "ground_state": {"method": "r²SCAN", "program": "dft", "energy_above_hull_meV_per_atom": 54, "band_gap_eV": 0.08, "band_gap_with_spin_orbit_eV": 0.0, "magnetic_order": "none"}, "notes_on_the_results": {"notes": ["With 1% less and more volume (steps of 0.01 in ln V), and the shape and atoms relaxed, the pressure changes by +2.97 and −2.81 GPa, which is a bulk modulus of 289 GPa.", "The r²SCAN gap falls under 0.05 eV, which counts as none, when stretched, so no slope is given. From the squeezed cell to the stretched one, the conduction bands begin 0.108, 0.078 and 0.050 eV above the top of the valence bands.", "Spin–orbit coupling closes the gap in r²SCAN, so these values, which leave it out, may be far off.", "The remaining notes are on the crystal's structure and ground state.", "The crystal lies 54 meV per atom above another structure of this formula, a measured one (COD 1530633) in space group Pnnm.", "In r²SCAN, a gap as narrow as this crystal's is often half the real one, or less."]}, "run_times": {"this_property": ["r²SCAN relaxation in a fixed cell, 3 runs (12 atoms, 686 k-points): from 7 s (1 step) to 9 s (3 steps) on 16 vCPUs (AMD EPYC), summing to 25 s.", "r²SCAN single point with band energies, 2 runs (12 atoms): 10 s (250 k-points, bands at 72 k-points) and 14 s (432 k-points, bands at 124 k-points) on 4 vCPUs (AMD EPYC).", "r²SCAN single point with band energies (12 atoms, 432 k-points, bands at 142 k-points): 9 s on 16 vCPUs (AMD EPYC).", "Together these used 11 vCPU-minutes."]}}